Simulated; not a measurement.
{"formula": "Ca4MnFe3O10", "space_group": "P2_1/c", "property": "orbital make-up of the electronic states", "method": {"name": "r²SCAN+U (U = 1.7 eV on Mn and 2.5 eV on Fe), with Löwdin's projections of the states", "program": "our DFT code", "known_error": "In our tests on eleven compounds of Cr to Ni, VASP's U, which acts on other orbitals than our DFT code's, gave the d states 1 to 9 points more of the valence edge, in one made the lowest empty state another band's, and moved the d states' centre up by up to 0.4 eV and the anion's p down by up to 0.6 in the five where those were compared, while another choice of orbitals often changes a share by 10 to 60% of itself."}, "notes": ["Our DFT code projects the states on free atoms' orbitals, made orthogonal by Löwdin's method, and our own script averages over energy, so counts and shares are approximate.", "A shell's centre is the mean energy of the middle 80% of its filled states, over all its element's atoms, and its marks are the means around their 10% and 90% points. Its count includes its share of the bonds, so a formally empty shell has one too.", "What a shell has below the lowest energy that is counted, as in the 2s bands of N, O and F, is left out, so its count can be short.", "Energies are from the valence-band top, and states are counted down to −12 eV. A shell may have gaps between its marks, so its centre is a mean and needn't be a level. Weight in a distant band can pull a mark far out, and the centre too.", "The U lowers the filled states of the shell that it acts on and raises the empty ones, so these figures depend on its size.", "The shares of the highest filled and the lowest empty state are means over any states that are degenerate with them. Those within 0.3 eV can differ, since a flatter band nearby can outweigh that state.", "The rest of the states lies in shells that aren't named, such as most elements' outer s, or in no orbital, as between the atoms. Most metals' empty p shells aren't projected on, so their neighbours' counts and shares take in part of that weight.", "The empty d shell of Ca is projected on for the shares, and not for the counts.", "The d shell of Ca is wide enough to take in part of the neighbours' states, so its weight in the filled states can be too high.", "The remaining notes are on the crystal's structure and ground state.", "In our tests on oxides, the gap in r²SCAN with a U missed measured ones by 0.5 eV on average, and was about as often too wide as too narrow.", "r²SCAN+U can choose the wrong magnetic order, or give one to a crystal that really has none."], "caution": "The crystal's structure or ground state is in some doubt; see the notes after the results.", "values": {"filled_shells": {"Mn 3d": {"electrons_per_atom": 4.9, "centre_eV": -3.36, "lower_mark_eV": -5.3, "upper_mark_eV": -0.6}, "Fe 3d": {"electrons_per_atom": 5.7, "centre_eV": -5.62, "lower_mark_eV": -6.8, "upper_mark_eV": -1.8}, "O 2p": {"electrons_per_atom": 5.3, "centre_eV": -2.82, "lower_mark_eV": -5.3, "upper_mark_eV": -1.1}}, "shares_within_0.3_eV_of_the_valence_band_top_percent": {"O 2p": 43, "Mn 3d": 38, "Fe 3d": 12, "Ca 3d": 1, "the rest": 6}, "shares_within_0.3_eV_of_the_conduction_band_bottom_percent": {"Mn 3d": 41, "Fe 3d": 40, "O 2p": 11, "Ca 3d": 1, "the rest": 7}, "shares_of_the_highest_filled_state_percent": {"O 2p": 42, "Mn 3d": 41, "Fe 3d": 9, "Ca 3d": 1, "the rest": 6}, "shares_of_the_lowest_empty_state_percent": {"Fe 3d": 43, "Mn 3d": 42, "O 2p": 7, "Ca 3d": 1, "the rest": 7}}, "structure": {"cell": {"a": 5.524, "b": 5.382, "c": 15.967, "beta": 110.1}, "sites": [["Ca", "4e", 0.0879, 0.0291, 0.6098], ["Ca", "4e", 0.3716, 0.0255, 0.8905], ["Mn", "2a", 0, 0, 0], ["Fe", "2d", 0.5, 0, 0.5], ["Fe", "4e", 0.3134, 0.553, 0.7523], ["O", "4e", 0.0636, 0.0371, 0.1473], ["O", "4e", 0.2371, 0.7312, 0.0171], ["O", "4e", 0.2843, 0.2221, 0.0167], ["O", "4e", 0.297, 0.0251, 0.3639], ["O", "4e", 0.3734, 0.5966, 0.2496]], "relaxed_in": "r²SCAN+U (U = 1.7 eV on Mn and 2.5 eV on Fe)", "starting_structure": "a calculated one from the Materials Project"}, "ground_state": {"method": "r²SCAN+U", "program": "our DFT code", "energy_above_hull_meV_per_atom": 3, "magnetic_order": "antiferromagnetic"}, "notes_on_the_results": {"notes": ["The remaining notes are on the crystal's structure and ground state.", "The electrons with a U may settle in several states, and this is the lowest that a search found in this cell."]}, "run_times": {"this_property": ["Our DFT code, r²SCAN+U single point with density of states, 2 runs (36 atoms, 75 k-points, 440-point k-mesh for the density of states, spin-polarised): 4.4 to 6.0 min each on 16 vCPUs (AMD EPYC).", "Of these, the runs added for the analysis of the shells (methods run: r²SCAN+U) used 95 vCPU-minutes.", "Of these, the runs added for the analysis of the band edges (methods run: r²SCAN+U) used 71 vCPU-minutes.", "A calculation may also rest on runs that weren't added for it."]}}